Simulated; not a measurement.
{"subject": "A step of wet etching: the Si–H bond of SiH(SiH₃)₂–H, attacked in water by HF₂⁻, with 6 further water molecules", "context": "The cluster is a free molecule that stands for one site of silicon, with no lattice to hold it. The etchant is met in buffered and dilute HF. Clusters and etchants are crossed systematically, so this needn't be a workable etch, and one step's rate isn't a film's etch rate.", "cluster_smiles": "[SiH3][SiH:1]([SiH3])[H:2]", "etchant_smiles": "[F-:3].F", "numbered_atoms": "1 is the centre, 2 leaves it, and 3 or an atom like it attacks. Protons on N, O, S and halogens are free to move, so the names are of the starting forms.", "total_charge": -1, "method": {"search": "A learned potential (OrbMol-v2), with a correction for the solvent that we fitted to DFT, searched at random for the complexes, intermediates and saddles, with protons passing directly or by way of the other molecules. It kept only paths on which the named etchant breaks the named bond, though a water may bind the centre too, and which leave the cluster's other bonds whole. So an attack by another of the molecules, on another bond or on a capping group may be faster. Most of that search ran on a quicker network that we taught to copy the potential, which then refined the lowest. All structures are closed shells, so no path by way of radicals, or of the solid's own electrons and holes, was searched.", "structures_and_vibrations": "B3LYP-D4 in PySCF, in a C-PCM continuum of water with SMD's radii (but at least 2 Å for metals), then converged the lowest candidates, followed each saddle downhill to both its ends by relaxations in short steps, and gave the vibrations, by differences of its forces. Its basis is def2-SVP on H to F, and def2-TZVP on heavier atoms without the main groups' f functions, with diffuse functions on N, chalcogens and halogens. Every structure, vibration and energy here is from DFT or beyond. ", "energies": "Final energies are single points by PySCF, in the def2-TZVPD basis with density fitting, in SMD's continuum of water at 25 °C, with SMD18's radii for Br and I and at least 2 Å for each metal. Elements past Kr have def2's scalar-relativistic core potentials, and there is no other relativity, no spin–orbit coupling and no counterpoise correction. The second continuum is C-PCM, with 1.2 times the van der Waals radii (1.32 Å for H, and at least 2.4 Å for metals) and no surface tensions. The values in a vacuum are on the same structures. There most ions with two or more negative charges don't bind their last electrons, which only the basis holds in. CCSD(T) is a composite estimate of its basis limit in a vacuum, with ωB97M-V's solvation energy added: Hartree–Fock in quadruple zeta, MP2's correlation extrapolated from triple and quadruple zeta (both by PySCF), and Psi4's DLPNO-CCSD(T) less its local MP2 in triple zeta, with its normal cut-offs, but for a tight one on pairs and looser ones on triples. The bases are jun-cc-pV(n+d)Z for H, B to F and Al to Cl, cc-pwCVnZ for the d block, and aug-cc-pwCVnZ less its highest diffuse shell for the heavier p block, with core potentials from Cu on. The d block's outer cores and the heavier p block's d shells are correlated, and other cores are frozen. On 14 small reactions of ours, the local approximation was 0.014 eV (0.6% of their mean size) from canonical CCSD(T) on average, and at most 0.04 eV (3%), and bound every complex a little too weakly.", "charges_and_bond_orders": "Charges, Wiberg's bond orders (both in intrinsic atomic orbitals) and frontier levels are ωB97M-V's in SMD. Atoms are numbered by their lines in that point's own structure, and angles are in degrees.", "free_energies": "A free energy adds to each method's energy the zero-point and thermal terms of a rigid rotor and harmonic oscillator, with Grimme's free-rotor entropy for soft modes, at 1 mol/L. Each state is the lowest arrangement that was found for it, with no symmetry number or entropy of conformers, so values are for one bond. Changes of conformer and of hydrogen bonds, the moves of protons away from an intermediate's centre or within the reactants' and products' complexes, and a metal's uptake of water are all taken to be fast.", "barriers_and_rates": "The barrier is the largest rise in free energy along the path, from the separate reactants, their complex, or any intermediate that is reached before that rise's top. B3LYP-D4, with estimated thermal terms, judges which minima off the path are so reached. But where such a minimum seemed deep enough to raise the barrier, and its way in lay within about 30 kJ/mol of that top, ωB97M-V at 25 °C settles it for all methods. Every method's barrier is along the path that is lowest by ωB97M-V, which needn't be its own lowest. Rates are Eyring's, with no tunnelling or recrossing. The continuum is that of pure water at 25 °C at every temperature, which is a rough stand-in for a hot or concentrated bath, and its own entropy is counted in the energy. Bringing molecules together costs a gas's entropy here, so a barrier from the separate reactants probably grows too fast with temperature, by roughly 15 kJ/mol in 100 K, and these rates give no reliable activation energy."}, "known_errors": "These calculations missed their check against measurements, in every method. On 31 measured rates of molecules in water, ωB97M-V's barriers are 13 kJ/mol (17%) off on average, which is over a hundredfold in rate. It orders 49 of 53 clearly different pairs of molecules' rates rightly, but its differences are about as far off as the measured ones are large. Against 19 etch rates of Si, Ge and their compounds, each taken as one site's barrier, it's 27 kJ/mol (30%) off, and orders only 16 of 21 clear pairs rightly, so it doesn't predict selectivities. Its 22 activation energies are 30 kJ/mol (51%) too low on average. No molecule tested an oxidation, fluoride's attack on Si, or any bond of Si or Ge but Si–O, and nothing tested HfO₂, ZrO₂, a low-k film or any III–V compound but AlN. For Si–Si and Si–H bonds, ωB97M-V's barriers are 4 kJ/mol (5%) off on average against five etch rates of silicon, in baths with no oxidant. In our own tests, three new searches in place of the one, with an earlier and less thorough way of following them up, moved 102 barriers by 4 kJ/mol (6%) on average, 13 of them by over 10, and by at most 26. Converging and vibrating the structures again in a triple-zeta basis on every atom moved 21 smaller cases' barriers by 1.2 kJ/mol (1.4%) on average, and by at most 4. The forces leave out the grid's response. Adding it, on a finer grid, moved 34 structures' free energies by 0.3 kJ/mol on average (0.4% of a typical barrier), and by at most 3.", "separate_reactants": {"about": "The zero of every level is the cluster alone at 1 mol/L, and the etchant together with its waters at 1 mol/L, each in the continuum.", "cluster": {"centre": "Si2", "centre's_charge": 0.2, "centre's_neighbours": [{"atoms": "Si2–H7", "group": "H, which leaves", "length_ang": 1.489, "bond_order": 0.96, "charge": -0.11}, {"atoms": "Si2–Si1", "group": "SiH₃", "length_ang": 2.347, "bond_order": 1.01, "charge": 0.4, "angle_from_the_leaving_atom": 110}, {"atoms": "Si2–Si3", "group": "SiH₃", "length_ang": 2.348, "bond_order": 1.01, "charge": 0.4, "angle_from_the_leaving_atom": 110}, {"atoms": "Si2–H8", "group": "H", "length_ang": 1.489, "bond_order": 0.96, "charge": -0.11, "angle_from_the_leaving_atom": 108}], "highest_filled_eV": -9.796, "lowest_empty_eV": 1.121}, "etchant_with_its_waters": {"molecules": "HF₂⁻ + 6 H₂O", "highest_filled_eV": -11.17}}, "mechanism": "associative: the centre takes a new group, and the bond breaks afterwards", "lowest_path_found": [{"point": "the reactants' complex", "molecules": "Si₃H₈ + HF₂⁻ + 6 H₂O", "free_energy_at_25_C_kJ_per_mol": {"ωB97M-V": 32.3, "PBE0-D3(BJ)": 32.2, "r²SCAN-D4": 32.1, "LC-ωPBE-D3(BJ)": 32.1, "ωB97M-V in C-PCM": 37.4}, "energy_without_thermal_terms_by_ωB97M-V_kJ_per_mol": -16.9, "centre": "Si2", "centre's_charge": 0.19, "centre's_neighbours": [{"atoms": "Si2–H4", "group": "H, which leaves", "length_ang": 1.49, "bond_order": 0.96, "charge": -0.11}, {"atoms": "Si2–Si1", "group": "SiH₃", "length_ang": 2.347, "bond_order": 1.01, "charge": 0.4, "angle_from_the_leaving_atom": 109}, {"atoms": "Si2–Si3", "group": "SiH₃", "length_ang": 2.347, "bond_order": 1.01, "charge": 0.39, "angle_from_the_leaving_atom": 109}, {"atoms": "Si2–H16", "group": "H", "length_ang": 1.487, "bond_order": 0.96, "charge": -0.11, "angle_from_the_leaving_atom": 108}]}, {"point": "saddle 1", "what": "Between the two ends of its descents, Si2–F5 forms.", "unstable_mode_per_cm": "95i", "that_mode_mostly_changes": ["Si2–F5"], "free_energy_at_25_C_kJ_per_mol": {"ωB97M-V": 83.7, "PBE0-D3(BJ)": 82.2, "r²SCAN-D4": 85.4, "LC-ωPBE-D3(BJ)": 81.6, "ωB97M-V in C-PCM": 82.9}, "energy_without_thermal_terms_by_ωB97M-V_kJ_per_mol": 41.5, "centre": "Si2", "centre's_charge": 0.37, "centre's_neighbours": [{"atoms": "Si2–H4", "group": "H, which leaves", "length_ang": 1.486, "bond_order": 0.94, "charge": -0.14}, {"atoms": "Si2–Si1", "group": "SiH₃", "length_ang": 2.34, "bond_order": 0.98, "charge": 0.37, "angle_from_the_leaving_atom": 118}, {"atoms": "Si2–Si3", "group": "SiH₃", "length_ang": 2.396, "bond_order": 0.92, "charge": 0.27, "angle_from_the_leaving_atom": 99}, {"atoms": "Si2–F5", "group": "F", "length_ang": 2.211, "bond_order": 0.15, "charge": -0.74, "hydrogen_bonds_accepted": 1, "angle_from_the_leaving_atom": 81}, {"atoms": "Si2–H16", "group": "H", "length_ang": 1.486, "bond_order": 0.94, "charge": -0.14, "angle_from_the_leaving_atom": 116}]}, {"point": "intermediate 1", "what": "an adduct", "molecules": "Si₃H₈F⁻ + HF + 6 H₂O", "free_energy_at_25_C_kJ_per_mol": {"ωB97M-V": 71.7, "PBE0-D3(BJ)": 68.0, "r²SCAN-D4": 72.3, "LC-ωPBE-D3(BJ)": 73.7, "ωB97M-V in C-PCM": 70.8}, "energy_without_thermal_terms_by_ωB97M-V_kJ_per_mol": 29.9, "centre": "Si2", "centre's_charge": 0.53, "centre's_neighbours": [{"atoms": "Si2–H4", "group": "H, which leaves", "length_ang": 1.497, "bond_order": 0.88, "charge": -0.19}, {"atoms": "Si2–Si1", "group": "SiH₃", "length_ang": 2.346, "bond_order": 0.97, "charge": 0.32, "angle_from_the_leaving_atom": 120}, {"atoms": "Si2–Si3", "group": "SiH₃", "length_ang": 2.468, "bond_order": 0.82, "charge": 0.19, "angle_from_the_leaving_atom": 90}, {"atoms": "Si2–F5", "group": "F", "length_ang": 1.862, "bond_order": 0.29, "charge": -0.68, "hydrogen_bonds_accepted": 1, "angle_from_the_leaving_atom": 88}, {"atoms": "Si2–H16", "group": "H", "length_ang": 1.493, "bond_order": 0.9, "charge": -0.17, "angle_from_the_leaving_atom": 120}], "imaginary_modes_counted_as_real_per_cm": ["17i"]}, {"point": "saddle 2", "what": "Between the two ends of its descents, Si2–H4 breaks and H20 moves from F6 to H4.", "unstable_mode_per_cm": "491i", "that_mode_mostly_changes": ["F6–H20", "H4–H20", "Si2–H4"], "free_energy_at_25_C_kJ_per_mol": {"ωB97M-V": 84.9, "PBE0-D3(BJ)": 83.0, "r²SCAN-D4": 79.4, "LC-ωPBE-D3(BJ)": 84.2, "ωB97M-V in C-PCM": 87.0}, "energy_without_thermal_terms_by_ωB97M-V_kJ_per_mol": 46.2, "centre": "Si2", "centre's_charge": 0.57, "centre's_neighbours": [{"atoms": "Si2–H4", "group": "H₂, which leaves", "length_ang": 1.908, "bond_order": 0.28, "charge": -0.26}, {"atoms": "Si2–Si1", "group": "SiH₃", "length_ang": 2.34, "bond_order": 0.97, "charge": 0.39, "angle_from_the_leaving_atom": 77}, {"atoms": "Si2–Si3", "group": "SiH₃", "length_ang": 2.339, "bond_order": 0.98, "charge": 0.38, "angle_from_the_leaving_atom": 80}, {"atoms": "Si2–F5", "group": "F", "length_ang": 1.741, "bond_order": 0.43, "charge": -0.61, "hydrogen_bonds_accepted": 2, "angle_from_the_leaving_atom": 177}, {"atoms": "Si2–H16", "group": "H", "length_ang": 1.478, "bond_order": 0.92, "charge": -0.14, "angle_from_the_leaving_atom": 85}], "other_changing_bonds": [{"atoms": "H4–H20", "length_ang": 0.974, "bond_order": 0.47}, {"atoms": "F6–H20", "length_ang": 1.206, "bond_order": 0.35}]}, {"point": "the products' complex", "molecules": "Si₃H₇F₂⁻ + H₂ + 6 H₂O", "free_energy_at_25_C_kJ_per_mol": {"ωB97M-V": -36.8, "PBE0-D3(BJ)": -15.8, "r²SCAN-D4": -25.5, "LC-ωPBE-D3(BJ)": -28.5, "ωB97M-V in C-PCM": -39.0}, "energy_without_thermal_terms_by_ωB97M-V_kJ_per_mol": -67.1, "centre": "Si2", "centre's_charge": 0.78, "centre's_neighbours": [{"atoms": "Si2–H4", "group": "H₂, which leaves", "length_ang": 3.426, "bond_order": 0, "charge": -0.0}, {"atoms": "Si2–Si1", "group": "SiH₃", "length_ang": 2.355, "bond_order": 0.95, "charge": 0.33}, {"atoms": "Si2–Si3", "group": "SiH₃", "length_ang": 2.349, "bond_order": 0.96, "charge": 0.35}, {"atoms": "Si2–F5", "group": "F", "length_ang": 1.812, "bond_order": 0.39, "charge": -0.66, "hydrogen_bonds_accepted": 1}, {"atoms": "Si2–F6", "group": "F", "length_ang": 1.833, "bond_order": 0.37, "charge": -0.66, "hydrogen_bonds_accepted": 1}, {"atoms": "Si2–H16", "group": "H", "length_ang": 1.484, "bond_order": 0.9, "charge": -0.18}]}], "barrier": {"at_25_C_kJ_per_mol": {"ωB97M-V": 84.9, "PBE0-D3(BJ)": 83.0, "r²SCAN-D4": 85.4, "LC-ωPBE-D3(BJ)": 84.2, "ωB97M-V in C-PCM": 87.0}, "range_over_the_methods_kJ_per_mol": 4.0, "that_range_as_percent_of_ωB97M-V's_barrier": 5, "by_ωB97M-V_it_runs": "from the separate reactants to saddle 2", "its_parts_by_ωB97M-V_kJ_per_mol": {"energy_in_a_vacuum": 46.6, "the_continuum": -0.4, "zero_point_energy": -5.3, "thermal_enthalpy": 6.0, "minus_T_times_entropy": 37.9}, "the_same_rise_by_the_structures'_B3LYP-D4_kJ_per_mol": 92.3}, "rates": [{"celsius": 25, "barrier_by_ωB97M-V_kJ_per_mol": 84.9, "log10_of_the_rate_per_second_with_1_mol_per_L_of_etchant": {"ωB97M-V": -2.1, "PBE0-D3(BJ)": -1.7, "r²SCAN-D4": -2.2, "LC-ωPBE-D3(BJ)": -2.0, "ωB97M-V in C-PCM": -2.4}, "log10_of_the_dilute_rate_constant_from_the_separate_reactants_by_ωB97M-V_L_per_mol_s": -2.1}, {"celsius": 80, "barrier_by_ωB97M-V_kJ_per_mol": 93.0, "log10_of_the_rate_per_second_with_1_mol_per_L_of_etchant": {"ωB97M-V": -0.9, "PBE0-D3(BJ)": -0.6, "r²SCAN-D4": -1.0, "LC-ωPBE-D3(BJ)": -0.8, "ωB97M-V in C-PCM": -1.2}}], "net_reaction": {"about": "That bond's reaction with the neutral reagent, between separate molecules in the continuum with no explicit water, each at 1 mol/L but for water, which is pure. Against eight measured equilibria, ωB97M-V's net reactions are 28 kJ/mol (109%) too favourable for the four in which HF replaces a borate's OH, and 6 (47%) off on average for the rest. Against the NBS tables (Wagman et al., J. Phys. Chem. Ref. Data 11, Suppl. 2, 1982), ωB97M-V in SMD hydrates a lone HF 14 kJ/mol (43%) too weakly, and a water 4 kJ/mol (16%) too strongly, which by itself makes the side with HF too high.", "smiles": "F + [SiH3][SiH2][SiH3] >> F[SiH]([SiH3])[SiH3] + [H][H]", "free_energy_at_25_C_kJ_per_mol": {"ωB97M-V": -73.3, "PBE0-D3(BJ)": -63.7, "r²SCAN-D4": -78.0, "LC-ωPBE-D3(BJ)": -67.9, "CCSD(T)": -70.8, "ωB97M-V in C-PCM": -77.9}, "energy_without_thermal_terms_by_ωB97M-V_kJ_per_mol": -69.1}, "starts_in_the_search": 9876, "series": ["Si–H, with H or SiH₃ on the centre, in which what changes is the number of SiH₃ groups on the centre", "MH–H with two M′H₃ groups, in which what changes is the elements M and M′", "SiH(SiH₃)₂–H with each etchant"], "structures_ang": {"the separate cluster": ["Si 0.111 -1.782 0.814", "Si -0.860 0.305 0.353", "Si 0.521 1.559 -1.073", "H 0.327 -2.533 -0.451", "H 1.427 -1.596 1.481", "H -0.759 -2.597 1.703", "H -2.189 0.105 -0.289", "H -1.071 1.049 1.626", "H -0.070 2.893 -1.359", "H 0.709 0.839 -2.360", "H 1.854 1.757 -0.445"], "the reactants' complex": ["Si 1.569 4.075 -1.144", "Si -0.279 3.641 0.235", "Si 0.386 2.394 2.109", "H -0.864 4.932 0.695", "F -2.620 -2.553 -0.521", "F -1.352 -3.799 0.919", "O 1.826 -1.496 0.462", "O -0.366 -1.536 2.206", "O -1.829 -0.042 0.329", "O -0.714 -2.167 -2.489", "O 0.838 -3.801 -0.796", "O 0.459 0.075 -1.292", "H 2.660 4.716 -0.363", "H 1.209 4.969 -2.276", "H 2.086 2.796 -1.705", "H -1.319 2.920 -0.545", "H -0.782 1.945 2.911", "H 1.247 3.247 2.972", "H 1.173 1.205 1.698", "H -2.002 -3.195 0.206", "H 1.620 -2.345 0.005", "H 1.145 -1.462 1.175", "H -0.681 -2.412 1.901", "H -0.891 -0.910 1.656", "H -1.078 0.139 -0.277", "H -2.213 -0.878 -0.011", "H -0.305 -1.324 -2.192", "H -1.473 -2.289 -1.880", "H 0.133 -3.934 -0.127", "H 0.373 -3.299 -1.505", "H 1.067 -0.406 -0.670", "H 0.979 0.790 -1.686"], "saddle 1": ["Si 1.411 0.699 1.681", "Si 2.190 2.468 0.363", "Si 4.538 1.996 0.286", "H 1.900 2.428 -1.094", "F 0.017 2.865 0.447", "F -0.363 -3.230 0.631", "O 0.400 -0.345 -2.266", "O -1.313 1.421 -1.201", "O -3.131 -0.176 0.228", "O -0.746 -2.662 -1.627", "O -1.954 -1.680 2.155", "O -3.335 -1.975 -1.810", "H 0.455 -0.154 0.929", "H 2.510 -0.202 2.144", "H 0.723 1.187 2.907", "H 2.233 3.823 0.971", "H 5.177 1.967 1.641", "H 4.840 0.656 -0.311", "H 5.356 2.969 -0.508", "H -0.532 -2.959 -0.413", "H -0.207 0.338 -1.856", "H 1.259 -0.211 -1.838", "H -1.950 0.901 -0.664", "H -0.808 1.990 -0.545", "H -3.921 0.249 0.593", "H -2.719 -0.680 0.980", "H -0.273 -1.808 -1.857", "H -1.719 -2.458 -1.727", "H -1.390 -1.154 2.741", "H -1.331 -2.249 1.645", "H -3.943 -2.688 -1.561", "H -3.373 -1.326 -1.063"], "intermediate 1": ["Si 2.067 2.668 -1.520", "Si 1.593 2.153 0.720", "Si 3.884 1.306 1.079", "H 1.049 0.805 1.079", "F -0.168 2.730 0.547", "F -0.118 -3.397 1.039", "O 0.042 -0.702 -1.938", "O -1.687 1.156 -0.993", "O -3.046 -0.431 0.851", "O -0.958 -3.044 -1.140", "O -0.770 -1.034 2.184", "O -3.569 -2.513 -0.822", "H 0.934 3.153 -2.362", "H 3.124 3.721 -1.572", "H 2.635 1.474 -2.210", "H 1.766 3.192 1.779", "H 4.133 0.884 2.502", "H 4.249 0.079 0.288", "H 5.019 2.252 0.798", "H -0.503 -3.245 0.030", "H -0.565 0.004 -1.582", "H 0.882 -0.572 -1.472", "H -2.242 0.651 -0.356", "H -1.158 1.768 -0.429", "H -3.703 -0.052 1.455", "H -2.252 -0.652 1.408", "H -0.580 -2.173 -1.463", "H -1.942 -2.895 -1.057", "H -0.114 -0.388 1.867", "H -0.478 -1.896 1.809", "H -4.040 -3.222 -0.357", "H -3.484 -1.779 -0.163"], "saddle 2": ["Si 1.745 -3.229 0.258", "Si 0.485 -1.307 0.702", "Si 0.002 -0.791 2.931", "H 2.227 -0.821 1.310", "F -1.085 -1.825 0.155", "F 2.884 1.255 1.219", "O -1.286 -1.849 -2.712", "O -1.639 0.932 -2.744", "O 0.729 2.186 -2.400", "O 0.992 2.859 0.205", "O -1.527 2.380 1.232", "O -2.743 0.442 -0.263", "H 2.829 -2.925 -0.716", "H 2.380 -3.713 1.514", "H 0.930 -4.344 -0.301", "H 0.631 -0.184 -0.248", "H 0.816 -1.661 3.823", "H 0.343 0.623 3.236", "H -1.432 -0.998 3.275", "H 2.503 0.112 1.256", "H -1.253 -1.981 -1.748", "H -1.408 -0.879 -2.806", "H -0.776 1.419 -2.644", "H -2.131 1.395 -3.438", "H 1.441 1.558 -2.594", "H 0.846 2.420 -1.438", "H 1.661 2.261 0.615", "H 0.130 2.640 0.632", "H -1.589 2.137 2.168", "H -1.977 1.646 0.740", "H -2.321 -0.411 -0.054", "H -2.408 0.656 -1.166"], "the products' complex": ["Si 0.475 -3.096 0.334", "Si -0.692 -1.186 1.070", "Si -2.291 -1.386 2.780", "H -1.066 2.052 2.125", "F 0.646 -0.790 2.225", "F -2.020 -1.563 -0.136", "O -0.971 -0.739 -2.520", "O -1.436 2.000 -2.659", "O 1.189 2.480 -2.082", "O 1.640 2.922 0.636", "O 2.587 0.349 0.664", "O 1.658 -0.283 -1.919", "H 1.949 -3.006 0.534", "H 0.019 -4.293 1.103", "H 0.238 -3.409 -1.103", "H -0.502 0.130 0.411", "H -2.898 -2.749 2.773", "H -1.757 -1.155 4.152", "H -3.415 -0.426 2.580", "H -0.975 2.618 2.626", "H -1.424 -1.068 -1.714", "H -1.225 0.213 -2.580", "H -0.511 2.259 -2.409", "H -1.988 2.292 -1.917", "H 1.462 1.536 -2.098", "H 1.302 2.739 -1.137", "H 0.816 2.910 1.147", "H 1.998 2.000 0.717", "H 2.285 0.060 -0.226", "H 1.972 -0.091 1.290", "H 2.216 -0.778 -2.537", "H 0.722 -0.541 -2.131"]}, "run_times": ["search by a learned potential (OrbMol-v2) plus a model of solvation (32 atoms): 965 s on 32 vCPUs (AMD EPYC).", "convergence of saddles, with the descents to their ends, by B3LYP-D4 in C-PCM water, in PySCF, 3 runs (32 atoms): 734 to 2,108 s each on 16 vCPUs (AMD EPYC, Intel Xeon).", "relaxation of the lowest candidates by B3LYP-D4 in C-PCM water, in PySCF, 3 runs (32 atoms): 515 to 775 s each on 16 vCPUs (AMD EPYC, Intel Xeon).", "vibrations by B3LYP-D4 in C-PCM water, in PySCF, 5 runs (32 atoms): 652 to 1,136 s each on 32 vCPUs (AMD EPYC, Intel Xeon).", "def2-TZVPD single points in PySCF, in four functionals in SMD water, and in ωB97M-V also in C-PCM and a vacuum, 7 runs (32 atoms): 558 to 935 s each on 8 vCPUs (AMD EPYC, Intel Xeon).", "search by a learned potential (OrbMol-v2) plus a model of solvation, 3 runs (11 to 21 atoms): 21 to 1,103 s each on 16 vCPUs (AMD EPYC).", "relaxation of the lowest candidates by B3LYP-D4 in C-PCM water, in PySCF, 5 runs (2 to 21 atoms): 12 to 281 s each on 4 vCPUs (AMD EPYC).", "vibrations by B3LYP-D4 in C-PCM water, in PySCF, 4 runs (2 to 11 atoms): 4 to 182 s each on 4 vCPUs (AMD EPYC).", "vibrations by B3LYP-D4 in C-PCM water, in PySCF (21 atoms): 340 s on 16 vCPUs (AMD EPYC).", "search by a learned potential (OrbMol-v2) plus a model of solvation, 2 runs (2 atoms): 11 to 13 s each on 4 vCPUs (AMD EPYC).", "def2-TZVPD single points in PySCF, in four functionals in SMD water, and in ωB97M-V also in C-PCM and a vacuum, 5 runs (2 to 21 atoms): 5 to 374 s each on 4 vCPUs (AMD EPYC)."]}